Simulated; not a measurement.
{"formula": "C18H28CuF2N4O6", "space_group": "P-1", "property": "magnetic ground state among collinear orders", "method": {"name": "r²SCAN+rVV10", "program": "dft", "known_error": "On insulators without a U in our tests, it told rightly whether a magnet has a net moment or is an antiferromagnet in 124 of 135, missed measured ordered moments by 0.4 μB on average, and gave an order to 9 of 22 that really have none. Its competing phases and elements may have used any of our builds. Put on one zero, their energies agreed within 0.13 meV per atom in nine of ten, but about one magnetic run in fifty ended in another state."}, "notes": ["The moments are spins alone, and a site's is that within a sphere whose radius is about 0.4 of its atom's shortest bond.", "A label such as N1 counts that element's sites, in the structure's order.", "Without a U, the gap in r²SCAN+rVV10 of a compound with moments on an open d shell can be several times too narrow."], "caution": "Some of these results are doubtful; see the notes after them.", "values": {"magnetic_order": "ferromagnetic", "kind_of_order_is_decided_in_this_method": false, "net_moment_μB_per_formula_unit": 1.0, "magnetisation_T": 0.022, "site_moments_μB": {"N1": 0.03, "N2": 0.03, "Cu": 0.64}}, "structure": {"cell": {"a": 6.005, "b": 6.908, "c": 14.322, "alpha": 94.7, "beta": 96.32, "gamma": 115.36}, "sites": [["N", "2i", 0.1027, 0.1067, 0.8774], ["N", "2i", 0.323, 0.2103, 0.081], ["H", "2i", -0.0153, 0.5841, 0.3559], ["H", "2i", 0.066, -0.0066, 0.2687], ["H", "2i", 0.0089, 0.1871, 0.21], ["H", "2i", 0.0861, 0.2472, 0.8721], ["H", "2i", 0.1075, 0.1735, 0.5503], ["H", "2i", 0.1253, 0.6312, 0.9253], ["H", "2i", 0.1784, 0.6811, 0.5291], ["H", "2i", 0.2348, 0.6899, 0.0351], ["H", "2i", 0.2842, 0.1445, 0.8717], ["H", "2i", 0.3016, 0.2697, 0.7221], ["H", "2i", 0.3956, 0.0222, 0.1752], ["H", "2i", 0.3362, 0.3635, 0.0861], ["H", "2i", 0.4736, 0.2117, 0.0531], ["H", "2i", 0.4622, 0.2841, 0.2298], ["Cu", "1a", 0, 0, 0], ["C", "2i", 0.0693, 0.0592, 0.2017], ["C", "2i", 0.1833, 0.639, 0.3776], ["C", "2i", 0.2154, 0.6079, 0.2043], ["C", "2i", 0.2882, 0.6907, 0.4729], ["C", "2i", 0.3054, 0.2254, 0.572], ["C", "2i", 0.3309, 0.148, 0.177], ["C", "2i", 0.3309, 0.6567, 0.307], ["C", "2i", 0.4137, 0.2771, 0.667], ["C", "2i", 0.4574, 0.2421, 0.5042], ["O", "2i", 0.0182, 0.4625, 0.8151], ["O", "2i", 0.2058, 0.7516, 0.9781], ["O", "2i", 0.3594, 0.6416, 0.1429], ["F", "2i", 0.3536, 0.1925, 0.4119]], "relaxed_in": "r²SCAN+rVV10", "starting_structure": "a measured one from the Crystallography Open Database"}, "ground_state": {"method": "r²SCAN+rVV10", "program": "dft", "energy_above_hull_meV_per_atom": 168}, "notes_on_the_results": {"notes": ["The lowest orders that were compared lie within 1 meV per magnetic atom of each other, so in this method the crystal would order only below about 10 K, if at all, unless other pairs of spins couple more strongly.", "Its volume ends 6% smaller than in the measured structure from which it began. The calculation leaves out thermal and zero-point expansion.", "The magnetic order is undecided, since the lowest states are too close to rank with confidence. One of them has opposed spins and no net moment, and the values are for another.", "This is the lowest state found from nine collinear starts. With the full k-points, and relaxed only where that promised a gain, the best other state, in which the share of Cu–Cu pairs that are opposed is none at 6.01 Å, all at 6.91 Å and all at 14.32 Å, lies within 0.1 meV per Cu of it."]}}